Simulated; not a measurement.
{"formula": "Sr2CuGaO3S", "space_group": "P4/nmm", "property": "point defect", "of": {"defect": "N on O's site", "site": ["O", "4f", 0.75, 0.25, 0.2884]}, "method": {"name": "r²SCAN supercell at one k-point, searched from several starting structures in PBEsol, corrected for its size, and set against HSE06's band edges", "program": "VASP 6.6.1, with our DFT code for the band edges and the permittivity, and pydefect 0.10.1 for the correction", "known_error": "Twenty-four acceptors' levels were 0.26 eV from measured ones on average, and mostly too deep, and localised holes were up to 0.8 eV too deep; formation energies were 0.5 eV off for Schottky and Frenkel pairs, nearly all in halides, and a like calculation of neutral oxygen vacancies was 0.8 eV off."}, "notes": ["Charges from +1 to −1 were calculated, in a supercell of 128 atoms whose images lie 10.9 Å apart. There, at one mean-value k-point, away from Γ, VASP relaxed eleven defect structures with PBEsol, and then, with r²SCAN, the best at each charge that the defect held. A relaxation stops, often at its first step in the second functional, once it is predicted to gain under 4 meV more in the first or 8 meV in the second, and that gain is counted. One that runs out of steps may have up to 50 meV left. The size correction (after Kumagai and Oba) uses a static permittivity of 13.2 to 16.0 by axis. Of two sites it is on the one that is lowest at a charge of −1, by 0.11 eV in PBEsol. Its other charges were started only there, and on another site its levels may differ.", "N₂ and O₂ are taken as no richer than at 1000 K and 1 bar, and all else is at 0 K.", "Only the nearest neighbours are listed, so longer bonds may be left out.", "The remaining notes are on the crystal's structure and ground state.", "r²SCAN puts Cu's and Ag's filled d levels too high, so such a compound's gap is typically 0.8 to 1.5 eV too narrow, and can close."], "caution": "Some of these results are doubtful; see the notes after them.", "structure": {"origin_choice": 2, "cell": {"a": 3.858, "c": 15.749}, "sites": [["Sr", "2c", 0.25, 0.25, 0.1843], ["Sr", "2c", 0.25, 0.25, 0.4133], ["Cu", "2a", 0.75, 0.25, 0], ["Ga", "2c", 0.25, 0.25, 0.6884], ["O", "2c", 0.25, 0.25, 0.5693], ["O", "4f", 0.75, 0.25, 0.2884], ["S", "2c", 0.25, 0.25, 0.9099]], "relaxed_in": "r²SCAN", "starting_structure": "a calculated one from the Materials Project"}, "values": {"host_band_gap_eV": 2.06, "stable_charges": [0, -1], "further_charges_may_be_stable": true, "transition_levels": [{"charges": "0/-1", "above_valence_band_eV": 0.53, "below_conduction_band_eV": 1.53, "kind": "hole localised at the defect"}], "formation_energy_with_fermi_level_at_valence_band_top_eV": {"0": 3.48, "-1": 4.01}, "formation_energy_with_fermi_level_in_mid_gap_eV": 2.98, "growth_for_these_energies": {"favours_the_defect": "most", "chemical_potentials_from_elements_at_0_K_eV": {"N": -1.03, "O": -2.4}, "in_equilibrium_with": ["the phases into which the crystal would decompose, in its place", "N₂ gas at 1000 K and 1 bar", "solid SrS from the Materials Project", "solid SrSO₄ from the Materials Project"]}, "unpaired_electrons": {"0": 1, "-1": 0}, "capture_of_a_carrier": {"charge_before": 0, "captures": "electron", "zero_phonon_line_eV": 1.53, "relaxation_energy_eV": 0.7, "mean_phonon_energy_meV": 51, "huang_rhys_factor": 13.9, "classical_barrier_to_nonradiative_capture_eV": 0.24, "emission_peak_if_radiative_eV": 0.83, "emission_width_at_300_K_eV": 0.51}}, "ground_state": {"method": "r²SCAN", "program": "our DFT code", "energy_above_hull_meV_per_atom": 15, "magnetic_order": "none"}, "notes_on_the_results": {"notes": ["Aligned by the mean electrostatic potential, HSE06's valence-band top lies 0.69 eV below r²SCAN's, and its conduction-band bottom 0.18 eV above r²SCAN's, whose gap is 1.19 eV with the supercell's settings. Unless it is said below, a deep level stays put while those edges move, so its depth changes by that edge's shift.", "At the level (0/−1) the hole is localised on a single N (one with 2 Ga and 4 Sr neighbours). Its energy is taken from the orbital that it empties, in the distorted cell with that orbital filled, since r²SCAN would spread it out, and moves with the valence-band top from r²SCAN to HSE06. It isn't known whether the defect can turn positive, since no starting structure put a second hole into the first one's distortion.", "At a charge of −1, it has 2 Ga at 1.89 Å and 4 Sr at 2.50 to 2.73 Å, where O had 2 Ga at 1.96 Å and 4 Sr at 2.53 to 2.76 Å. At a charge of 0 the defect has the localised hole. 65% of its orbital is on one N. The N's 2 bonds to Ga, of 1.89 Å, lengthen by 0.07 Å, and its 4 bonds to Sr, of 2.50 to 2.73 Å, lengthen by 0.08 Å.", "These energies put the crystal 15 meV per atom above its competing phases of other formulas, which is within the functional's error, so it is taken as level with them, which narrows the chemical potentials' range or fixes them.", "At a charge of 0 the defect can capture an electron from the conduction-band bottom, which frees 1.53 eV. The atoms then move, by 2.0 amu^½ Å in mass-weighted distance, and give 0.70 eV to phonons, so the emission peaks at 0.83 eV. Of that relaxation, 0.20 eV is the correction for the cell's size, mostly for the ions' polarisation beyond it. The motion and its forces are only those within the cell. By the forces that set off that motion, the phonons' mean energy is 51 meV, and so the Huang–Rhys factor is 14. That makes the band 0.44 eV wide at half its height in the cold, and 0.51 eV at 300 K. The two states' parabolas cross 0.24 eV up, which is the classical barrier to capture without light. Any error in HSE06's gap passes into these energies. Stiff modes rule the phonons' mean energy, so the Huang–Rhys factor is a lower bound. In our tests in GaN, this method's emission peaks were 0.15 to 0.9 eV too low.", "With the Fermi level at the valence-band top, the formation energy is 4.70 eV at a charge of +1. By these runs that charge is never stable, and in a larger cell the defect may not keep it."]}, "run_times": {"this_property": ["Our DFT code, r²SCAN single point (16 atoms, 36 k-points): 10 s on 4 vCPUs (AMD EPYC).", "Our DFT code, HSE06 single point (16 atoms, 98 k-points): 77 s on 16 vCPUs (AMD EPYC).", "Our DFT code, r²SCAN single point with band energies (16 atoms, 98 k-points, bands at 4 k-points): 14 s on 4 vCPUs (AMD EPYC).", "Our DFT code, r²SCAN DFPT Γ-point phonons, permittivity and Born charges with their ground state (16 atoms, 98 k-points, further k-points of its own for the field's response): 64 s on 16 vCPUs (AMD EPYC).", "pydefect, finite-size charge corrections, 15 runs: 2 to 7 s each on 4 vCPUs, summing to 46 s.", "Its runs, timed or not, include those on the perfect crystal, and any on an element, but not those behind its hull of competing phases."]}}